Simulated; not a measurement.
{"formula": "AgAu5Zn", "space_group": "P4/mmm", "property": "plasma frequency and Fermi velocity", "method": {"name": "r²SCAN", "program": "The DFT code and BoltzTraP2 26.3.1", "known_error": "In our tests on 28 metals, its plasma frequencies missed the measured ones by 13% in the median and were mostly too high, most of all in the magnets Fe and FeSn, at 1.7 and 2.6 times the measured."}, "notes": ["BoltzTraP2 interpolated the bands from 999 irreducible k-points. The sums over the Fermi surface are at 300 K, without spin–orbit coupling. The plasma frequency is Drude's, unscreened. All electrons are taken to have one mean free path λ, which isn't calculated. Correlations that make electrons heavier are left out."], "values": {"plasma_frequency_eV": 7.2, "rms_fermi_velocity_1e5_m_per_s": 11.1, "resistivity_times_mean_free_path_1e-16_ohm_m2": 11.4, "lowest_plasma_frequency_eV": 6.94, "highest_plasma_frequency_eV": 7.32, "resistivity_times_mean_free_path_along_best_axis_1e-16_ohm_m2": 11.0, "resistivity_times_mean_free_path_along_worst_axis_1e-16_ohm_m2": 12.3}, "structure": {"cell": {"a": 4.076, "c": 7.505}, "sites": [["Ag", "1a", 0, 0, 0], ["Au", "1c", 0.5, 0.5, 0], ["Au", "4i", 0, 0.5, 0.2817], ["Zn", "1d", 0.5, 0.5, 0.5]], "relaxed_in": "r²SCAN", "starting_structure": "a calculated one from the Alexandria database"}, "ground_state": {"method": "r²SCAN", "program": "dft", "energy_above_hull_meV_per_atom": 33, "magnetic_order": "none"}, "notes_on_the_results": {"notes": ["The plasma frequency is 7.32 eV in the ab plane and 6.94 along c, with a root mean square of 7.20. On their own k-mesh, these sums have 0.29 states per eV and atom at the Fermi level.", "The resistivity times λ is 11.0 × 10⁻¹⁶ Ω m² in the ab plane and 12.3 along c, with a harmonic mean of 11.4."]}, "run_times": {"this_property": ["r²SCAN single point with band energies, 2 runs (7 atoms, 384 k-points): 12 s (bands at 72 k-points) and 16 s (bands at 160 k-points) on 4 vCPUs (AMD EPYC).", "r²SCAN single point with band energies, 5 runs (7 atoms, 384 k-points): from 8 s (bands at 400 k-points) to 23 s (bands at 999 k-points) on 16 vCPUs (AMD EPYC), summing to 63 s.", "BoltzTraP2, band interpolation and Boltzmann transport, 4 runs (7 atoms, 5 bands): from 10 s (400 irreducible k-points) to 18 s (999 irreducible k-points) on 4 vCPUs (Intel Xeon), summing to 57 s.", "Together these used 22 vCPU-minutes."]}}